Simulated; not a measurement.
{"formula": "Ba4Sr3Ag", "space_group": "P4/mmm", "property": "Bader charges", "method": {"name": "r²SCAN, with Bader's analysis of the density", "program": "our DFT code", "known_error": "In our tests on over 100 crystals, our DFT code's and VASP's mean charges of an element differed by 0.01 e in the median, and by about 0.3 e at most, in perchlorates, where our DFT code's match a calculation with all the electrons."}, "notes": ["Sites are numbered by element in the order of the structure's list, and are given only where an element's atoms differ by 0.05 e or more.", "A Bader charge is not an oxidation state: in a salt it's usually smaller, and in an alloy it also counts how the atoms share the space.", "Our own script averages the atoms' charges, and gives any maximum of the density on a bond between two like atoms of a non-metal or metalloid to those atoms.", "The remaining notes are on the crystal's structure and ground state.", "r²SCAN can give a metal moments that are too large, or that the real one lacks, and can choose the wrong order."], "caution": "Some of these results are doubtful; see the notes after them.", "values": {"mean_charges_e": null}, "structure": {"cell": {"a": 4.193, "c": 24.62}, "sites": [["Ba", "2g", 0, 0, 0.1396], ["Ba", "2g", 0, 0, 0.4211], ["Sr", "1c", 0.5, 0.5, 0], ["Sr", "2h", 0.5, 0.5, 0.2779], ["Ag", "1d", 0.5, 0.5, 0.5]], "relaxed_in": "r²SCAN", "starting_structure": "a calculated one from the Alexandria database"}, "ground_state": {"method": "r²SCAN", "program": "our DFT code", "energy_above_hull_meV_per_atom": 22, "magnetic_order": "ferromagnetic", "kind_of_order_is_decided_in_this_method": false}, "notes_on_the_results": {"notes": ["A run for this analysis departs from the ground state's: a moment differs by 0.67 μB. So one of the two isn't converged, or they are in different states. For that reason its figures, which follow, don't count as the crystal's values.", "Bader charges, in e, as each element's mean: Ba +0.62, Sr −0.33 and Ag −1.48.", "Where an element's atoms differ, their charges by site are: Ba1 +0.36 and Ba2 +0.88.", "The atoms' regions have mean volumes, in Å³, of: Ba 46.5, Sr 67.1 and Ag 45.5.", "The remaining notes are on the crystal's structure and ground state.", "The magnetic order is undecided, since a rougher run with opposed spins, which are slight within the atomic spheres, ended near or below parallel spins and wasn't followed up."]}, "run_times": {"this_property": ["Our DFT code, r²SCAN single point with Bader charges, 2 runs (8 atoms, 196 k-points, spin-polarised): 3.6 to 3.7 min each on 4 vCPUs (AMD EPYC)."]}}